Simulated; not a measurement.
{"subject": "Segregation of Mg in place of Si to the coincidence interface of Si-terminated CoSi2(111) with two sheets of graphene", "series": ["Guests in place of Si at the coincidence interface of Si-terminated CoSi2(111) with two sheets of graphene, in which the guest changes", "Mg in place of Si at the interfaces of CoSi2 (fluorite), in which the other material or the faces that meet changes"], "method": "Plane-wave PAW r²SCAN+rVV10, at a cutoff of 510 eV, with no spin–orbit coupling, zero-point energy or entropy. The periodic cell has 192 sites and one guest for every 1.10 nm² of the interface, 11.3 Å from its images. Its size is fixed, and its second interface, whose atoms are held, is 13.9 Å away across the CoSi2. The learned potential PET-MAD proposed forms at the interface from 48 starts. r²SCAN+rVV10 relaxed 8 of those forms, mostly the likeliest to be lowest. The perfect crystal, in a cell of 96 sites, was searched likewise. Throughout, the perfect crystal included, the guest replaces one Si atom. It may prefer another sort of site, which isn't compared here. A guest beside a vacancy wasn't tried, and a large one may lie lower there. Nor was it tried on the sites of the C or inside that, where it may lie lower. Relaxations ran to 0.015 eV/Å, looser than the program's default, on 4 k-points with a Gaussian smearing of 0.25 eV. Each energy is a single point on 27 k-points, at a smearing of 0.15 eV, with a search for lower electronic states, extrapolated to no smearing. In those the program solves a few k-points and interpolates to the rest, which isn't its default, and the search's trials take a coarser mesh. The other cells' meshes are about as dense. The other methods are such single points on r²SCAN+rVV10's lowest structures, scaled to their own volume of CoSi2: rev-vdW-DF2 (390 eV, lengths × 1.0081) and RPBE+D4 (390 eV, lengths × 0.994). Neighbours are an element's atoms up to 1.25 times as far as its nearest. A segregation energy is a form's energy less that of the guest's lowest form in the perfect crystal, so a negative one means that the interface binds it. Whether the guest would dissolve or precipitate isn't tested.", "known_errors": "In our tests on 6 cases at interfaces, twice the area moved the lowest segregation energy by 0.04 eV on average (8% of the mean size, and at most 0.11 eV), and the change in the work of separation by 0.07 eV on average (8% of the mean size, and at most 0.18 eV). Harder searches on other potentials found a form over 0.05 eV lower, in the bulk or at the interface, in none of 20 random cases, and on the faces in 4 of 20. None of those tests had a compound wire or SiO2. ", "lab_check": "Too few measurements could be compared to pass or fail our segregation energies at interfaces. Against the only one, a loosely measured enthalpy at Al's interface with Al₂O₃, r²SCAN bound the guest too weakly, by 57% of the measured size.", "clean_interface": {"method": "r²SCAN+rVV10", "surface_cells_of_wire_and_partner": [3, 7], "angle_between_their_shortest_lattice_vectors_deg": 10.9, "wire_strain_percent": 0, "partner_principal_strains_percent": [0.1, 0.1], "wire_thickness_A": 13.9, "partner_thickness_A": 6.7, "wire_atoms_in_a_full_layer": 27, "wire_atoms_added_at_the_interface": 0, "wires_outer_layers": [{"atoms": 27, "spacing_from_the_partners_first_layer_A": 4.1}], "pairs_across_the_interface": {"Co-C": {"shortest_A": 4.15}, "Si-C": {"shortest_A": 3.4}}, "a_layer_of_the_wire": "It has 3 planes, over which its values are means. The outermost plane is 3.41 Å from the partner's first layer.", "work_of_separation_J_m2": 0.4, "work_of_parting_one_layer_within_the_wire_J_m2": 3.67, "found_by": "learned potentials' searches over translations and the number of the wire's formula units, with the lowest forms relaxed in r²SCAN+rVV10. The orientation and termination were chosen, and the interface was kept sharp."}, "in_the_perfect_crystal": [{"form": "in place of Si", "r²SCAN+rVV10": {"site_without_the_guest": {"neighbours": "4 Co at a mean 2.30 Å and 6 Si at a mean 2.65 Å", "Voronoi_volume_A3": 13.4}, "guest_to_neighbours_A": {"Co": [2.41, 2.41, 2.41, 2.41], "Si": [2.69, 2.69, 2.69, 2.69, 2.69, 2.69]}, "guest_Voronoi_volume_A3": 14.5, "largest_move_of_the_host_A": 0.11, "guest_Bader_charge_e": 1.59}}], "at_the_interface": [{"form": "in place of Si, 0.9 Å from the plane (the roomiest site)", "such_places_per_nm2": 2.73, "r²SCAN+rVV10": {"site_without_the_guest": {"neighbours": "3 Co at a mean 2.26 Å and 3 Si at a mean 2.59 Å", "Voronoi_volume_A3": 19.4}, "guest_off_that_site_A": 0.84, "guest_to_neighbours_A": {"C": [2.53, 2.89, 2.92, 2.94], "Co": [2.62, 2.62, 2.62], "Si": [3.17, 3.17, 3.17, 3.83, 3.83, 3.83, 3.83, 3.83, 3.84]}, "guest_Voronoi_volume_A3": 21.3, "largest_move_of_the_host_A": 0.09, "guest_Bader_charge_e": 1.52, "segregation_energy_eV": -1.33}}, {"form": "in place of Si, 0.9 Å from the plane", "such_places_per_nm2": 2.73, "r²SCAN+rVV10": {"site_without_the_guest": {"neighbours": "3 Co at a mean 2.27 Å and 3 Si at a mean 2.59 Å", "Voronoi_volume_A3": 19.3}, "guest_off_that_site_A": 0.83, "guest_to_neighbours_A": {"C": [2.53, 2.9, 2.91, 2.94], "Co": [2.62, 2.62, 2.62], "Si": [3.17, 3.17, 3.17, 3.83, 3.83, 3.83, 3.83, 3.83, 3.83]}, "guest_Voronoi_volume_A3": 21.4, "largest_move_of_the_host_A": 0.09, "guest_Bader_charge_e": 1.52, "segregation_energy_eV": -1.32}}, {"form": "in place of Si, 0.8 Å from the plane", "such_places_per_nm2": 2.73, "r²SCAN+rVV10": {"site_without_the_guest": {"neighbours": "3 Co at a mean 2.26 Å and 3 Si at a mean 2.59 Å", "Voronoi_volume_A3": 19.1}, "guest_off_that_site_A": 0.9, "guest_to_neighbours_A": {"Co": [2.64, 2.64, 2.65], "C": [2.82, 2.84, 2.84, 2.87, 2.87, 2.89], "Si": [3.21, 3.21, 3.22, 3.84, 3.84, 3.84, 3.85, 3.85, 3.85]}, "guest_Voronoi_volume_A3": 20.9, "largest_move_of_the_host_A": 0.1, "guest_Bader_charge_e": 1.52, "segregation_energy_eV": -1.32}}, {"form": "off its site, 0.6 Å from the plane, with one Si site (the tightest) left empty 2.6 Å away", "such_places_per_nm2": 8.2, "r²SCAN+rVV10": {"site_without_the_guest": {"neighbours": "4 Co at a mean 2.30 Å and 6 Si at a mean 2.62 Å", "Voronoi_volume_A3": 13.1}, "guest_off_that_site_A": 2.56, "guest_to_neighbours_A": {"C": [2.46, 2.48, 2.84, 2.86], "Si": [2.61, 2.61, 2.61], "Co": [2.75, 2.75, 2.76]}, "guest_Voronoi_volume_A3": 16.9, "largest_move_of_the_host_A": 0.21, "guest_Bader_charge_e": 1.63, "segregation_energy_eV": -1.18}}, {"form": "in place of Si, 4.6 Å from the plane", "such_places_per_nm2": 8.2, "r²SCAN+rVV10": {"site_without_the_guest": {"neighbours": "4 Co at a mean 2.29 Å and 6 Si at a mean 2.65 Å", "Voronoi_volume_A3": 13.4}, "guest_to_neighbours_A": {"Co": [2.42, 2.43, 2.43, 2.44], "Si": [2.65, 2.65, 2.66, 2.7, 2.7, 2.7]}, "guest_Voronoi_volume_A3": 14.5, "largest_move_of_the_host_A": 0.2, "guest_Bader_charge_e": 1.59, "segregation_energy_eV": -0.11}}], "lowest_form": {"segregation_energy_eV": {"r²SCAN+rVV10": -1.33, "rev-vdW-DF2": -1.0, "RPBE+D4": -1.96}, "agreement": "The methods agree on the sign. In r²SCAN+rVV10, rev-vdW-DF2 and RPBE+D4 the interface binds the guest. They span 0.96 eV, or 49% of the largest."}, "cohesion": {"method": "The cell is parted between its two materials by 13 Å of vacuum, with a dipole correction, and relaxed. The change in the work of separation is the guest's energy on the faces less that in its lowest form at the interface (Rice and Wang's measure), so a positive one strengthens it and a negative one embrittles it. This is ideal brittle parting, with no plasticity, and it matters only as far as the guest gathers there. r²SCAN+rVV10 relaxed 3 of the potential's forms on the faces. The two materials stay joined at the cell's second interface.", "lab_check": "This sort missed its lab check, of the sign of a guest's effect on adhesion. With the guest in the lowest form that counted on either face, r²SCAN (in some cases r²SCAN+rVV10) had the right sign in 12 of 13 cases where it lowers a measured adhesion, and in 6 of 11 where it raises one (3 of 11 before we found values on oxides' faces unsound, and stopped counting them). With the guest kept on the wire's face those were 9 of 13 and 9 of 11. Most of the measurements are loose, and a bare face can be far more reactive than a real one.", "with_the_guest_on_the_face_of_the_wire": {"form": "in place of Si, 0.7 Å beyond the outermost plane of the face of CoSi2", "r²SCAN+rVV10": {"site_without_the_guest": {"neighbours": "3 Co at a mean 2.27 Å and 3 Si at a mean 2.60 Å"}, "guest_off_that_site_A": 0.66, "guest_to_neighbours_A": {"Co": [2.56, 2.56, 2.56], "Si": [3.04, 3.05, 3.05, 3.8, 3.8, 3.8, 3.8, 3.8, 3.8]}, "largest_move_of_the_host_A": 0.09, "guest_Bader_charge_e": 1.39, "change_in_work_function_eV": -0.5, "segregation_energy_eV": -1.11}, "change_in_work_of_separation_eV_per_guest": {"r²SCAN+rVV10": 0.21, "rev-vdW-DF2": 0.12, "RPBE+D4": 0.17}, "at_this_coverage": {"r²SCAN+rVV10": {"J_m2": 0.03, "percent_of_the_clean_work": 7.7}}, "agreement": "The methods agree on the sign. In r²SCAN+rVV10, rev-vdW-DF2 and RPBE+D4 it raises the work of separation of the interface. They span 0.09 eV, or 43% of the largest."}, "with_the_guest_on_the_face_of_the_other_material": {"form": "3.6 Å beyond the outermost plane of the face of C, with one Si site left empty on the other face", "r²SCAN+rVV10": {"site_without_the_guest": {"neighbours": "3 Co at a mean 2.27 Å and 3 Si at a mean 2.60 Å"}, "guest_to_neighbours_A": {"C": [3.78, 3.79, 3.85, 3.87, 3.93, 3.94, 4.43, 4.45, 4.55, 4.59, 4.69, 4.71]}, "largest_move_of_the_host_A": 0.09, "guest_Bader_charge_e": 0.07, "change_in_work_function_eV": 0.08, "segregation_energy_eV": 1.57}, "change_in_work_of_separation_eV_per_guest": {"r²SCAN+rVV10": 2.9, "rev-vdW-DF2": 2.45, "RPBE+D4": 2.33}, "at_this_coverage": {"r²SCAN+rVV10": {"J_m2": 0.42, "percent_of_the_clean_work": 105.8}}, "agreement": "The methods agree on the sign. In r²SCAN+rVV10, rev-vdW-DF2 and RPBE+D4 it raises the work of this parting, which isn't the easiest. They span 0.57 eV, or 20% of the largest."}}, "structure": {"about": "The lowest form at the interface, relaxed in r²SCAN+rVV10, in Å, from the guest outwards. The interface is normal to z.", "cell": [[5.63, 9.751, 0.0], [-11.259, 0.0, 0.0], [0.0, 0.0, 20.642]], "atoms": "Mg 0.00 0.00 0.00; C -0.04 -0.03 2.53; Co 1.83 1.06 -1.55; Co -0.01 -2.11 -1.55; Co -1.83 1.06 -1.55; C 1.30 0.43 2.54; C -1.12 0.90 2.54; C -0.31 -1.43 2.55; Si 1.89 -1.09 -2.29; Si 0.00 2.19 -2.29; Si -1.90 -1.09 -2.29; C 1.57 1.83 2.55; C 2.37 -0.50 2.55; C -0.85 2.29 2.55; C 0.76 -2.36 2.56; C -2.46 0.43 2.56; C -1.66 -1.89 2.55; C 0.49 2.75 2.56; C 2.10 -1.89 2.56; Si 3.73 0.01 -0.87; Si 1.86 -3.23 -0.88; Si 1.86 3.23 -0.88; Si -1.87 -3.23 -0.87; Si -1.87 3.23 -0.87; Si -3.73 0.01 -0.88; C -2.73 -0.96 2.56; Si 0.00 -2.15 -3.82; Si 1.86 1.08 -3.82; Si -1.86 1.08 -3.82; C 2.91 2.29 2.56; C 3.71 -0.03 2.56; C -1.92 3.22 2.56; C 0.49 -3.75 2.56; C -3.53 1.36 2.56; C -1.92 -3.29 2.56; Co 3.77 -2.18 -1.52; Co 0.00 4.35 -1.52; Co -3.77 -2.18 -1.53; Si 3.72 2.15 -2.24; Si 0.00 -4.30 -2.24; Si -3.73 2.15 -2.24; C 3.98 1.36 2.56; C 0.76 4.15 2.57; C 3.17 -2.82 2.57; C -3.26 2.75 2.56; C -0.85 -4.21 2.56; C -4.07 -1.43 2.56; Co 1.88 -1.08 -4.60; Co 0.00 2.17 -4.60; Co -1.88 -1.08 -4.60; Si 0.00 0.00 -5.33; C 3.17 3.68 2.57; C 4.78 -0.96 2.56; C -1.65 4.61 2.56; C 1.57 -4.68 2.57; C -4.87 0.89 2.56; C -3.26 -3.75 2.56; C 2.10 4.61 2.56; C 2.90 -4.21 2.57; Si 3.75 -2.16 -3.81; C -5.14 -0.50 2.56; Si -3.75 -2.16 -3.81; Si 0.00 4.33 -3.80; C -4.33 -2.82 2.57; Co 5.63 1.09 -1.50; Co 3.75 4.33 -1.50; C -0.26 -1.38 5.91; C -1.33 -0.45 5.91; C -1.06 0.94 5.91; C 1.08 -0.91 5.91; C 1.35 0.48 5.91; C 0.28 1.41 5.91; Si -3.75 -4.33 -2.26; Si -5.63 -1.08 -2.26; C 5.32 1.82 2.57; Co 0.00 -4.33 -4.55; Co 3.75 2.17 -4.55; Co -3.75 2.17 -4.55; Si 1.87 -3.25 -5.30; Si 3.75 0.01 -5.30; Si -1.88 -3.25 -5.30; Si -1.89 3.25 -5.30; Si 1.88 3.25 -5.30; Si -3.76 0.01 -5.30; C -0.53 -2.77 5.92; Si 5.62 3.25 -0.86; C -2.67 -0.91 5.92; Si -5.63 -3.25 -0.86; C -2.14 1.87 5.92; C 2.15 -1.84 5.92; C 2.69 0.94 5.92; C 0.54 2.80 5.92; C 4.51 4.15 2.57; Si 5.63 1.09 -3.78; Si 3.75 4.33 -3.78; C 5.59 3.22 2.57; C -1.87 -3.24 5.92; C -2.94 -2.31 5.92; C 0.55 -3.70 5.92; C -3.74 0.01 5.92; C 1.89 -3.24 5.92; C -3.48 1.41 5.92; C 3.49 -1.38 5.92; C -1.87 3.26 5.92; C 3.76 0.01 5.92; C -0.53 3.73 5.92; C 2.96 2.34 5.92; C 1.88 3.26 5.92; C -5.67 -3.28 2.57; Si -1.87 -1.07 -6.89; Si 1.88 -1.07 -6.89; Si 0.01 2.18 -6.89; Co -3.75 -4.33 -4.56; Co -5.63 -1.07 -4.56; C -6.75 -2.36 2.57; Co 0.01 0.01 -7.62; C -4.28 -2.77 5.91; C -2.14 -4.63 5.92; C -5.08 -0.45 5.92; C 2.96 -4.17 5.92; C -2.94 4.19 5.92; C 5.10 0.48 5.92; C 4.30 2.80 5.91; C 2.15 4.66 5.92; C -5.94 -4.68 2.57; Si 0.01 -4.32 -6.86; Si -3.75 2.18 -6.86; Si 3.76 2.18 -6.86; C -5.35 -1.84 5.91; C 5.37 1.87 5.91; C 6.93 3.68 2.57; Si 5.63 3.25 -5.29; Si -5.63 -3.25 -5.30; Co -1.87 -3.24 -7.60; Co 1.88 -3.24 -7.60; Co -3.75 0.01 -7.60; Co -1.87 3.26 -7.60; Co 3.76 0.01 -7.60; Co 1.89 3.26 -7.60; C -4.55 -4.16 5.91; C 4.57 4.19 5.91; Si 0.01 -2.16 -8.39; Si -1.87 1.10 -8.39; Si 1.89 1.10 -8.39; Co 7.50 4.33 -1.50; Si -3.75 -4.32 -6.87; Si -5.62 -1.07 -6.87; Si -7.51 -4.33 -2.26; C -6.69 -2.31 5.91; C 6.71 2.34 5.91; Si -3.75 -2.15 -8.38; Si 3.76 -2.15 -8.38; Si 0.01 4.34 -8.38; Si 7.50 4.33 -3.78; C -5.89 -4.63 5.91; Si -1.87 -1.07 9.32; C 5.91 4.66 5.91; Si 1.88 -1.07 9.32; Si 0.01 2.18 9.32; Co -7.51 -4.33 -4.56; C -6.96 -3.70 5.91; C 6.98 3.73 5.91; Si 0.01 0.01 -9.90; Co -5.62 -3.24 -7.60; Co 5.64 3.26 -7.59; Si 5.64 1.10 -8.38; Si 3.76 4.34 -8.38; Co 0.01 -2.15 9.98; Co -1.87 1.10 9.98; Co 1.89 1.10 9.98; Si 0.01 -4.32 9.32; Si -3.75 2.18 9.32; Si 3.76 2.18 9.32; Si -1.87 -3.24 -9.90; Si -3.74 0.01 -9.91; Si 1.89 -3.24 -9.91; Si -1.87 3.26 -9.90; Si 3.76 0.01 -9.90; Si 1.88 3.26 -9.91; Co -3.74 -2.15 9.98; Co 3.76 -2.15 9.98; Co 0.01 4.35 9.98; Si -5.62 -1.07 9.32; Si -3.75 -4.32 9.32; Si -7.50 -4.32 -6.87; Co 5.64 1.10 9.98; Co 3.76 4.35 9.98; Si -5.62 -3.24 -9.90; Si 5.64 3.26 -9.90; Si 7.51 4.34 -8.38; Si -7.50 -4.32 9.32; Co 7.51 4.35 9.98"}, "run_times": ["r²SCAN+rVV10 stresses of the perfect crystal, for its lattice, in the DFT code (3 atoms): 8 s on 16 vCPUs (AMD EPYC).", "relaxations with the learned potential PET-MAD, which propose the guest's sites, 3 runs (96 to 192 atoms): 71 to 267 s each on 16 vCPUs (AMD EPYC, Intel Xeon).", "r²SCAN+rVV10 relaxation, 17 runs (96 to 192 atoms): 80 to 3,690 s each on 8 vCPUs (AMD EPYC, AMD EPYC 9755, Intel Xeon, Intel Xeon 6975P-C).", "r²SCAN+rVV10 single point, with a search for lower electronic states, in the DFT code, 2 runs (96 atoms): 682 to 869 s each on 8 vCPUs (Intel Xeon).", "rev-vdW-DF2 stresses of the perfect crystal, for its lattice, in the DFT code (3 atoms): 11 s on 16 vCPUs (AMD EPYC).", "rev-vdW-DF2 single point, with a search for lower electronic states, in the DFT code, 2 runs (96 atoms): 304 to 314 s each on 8 vCPUs (AMD EPYC, AMD EPYC 9755).", "RPBE+D4 stresses of the perfect crystal, for its lattice, in the DFT code (3 atoms): 8 s on 16 vCPUs (AMD EPYC).", "RPBE+D4 single point, with a search for lower electronic states, in the DFT code, 2 runs (96 atoms): 206 to 225 s each on 8 vCPUs (AMD EPYC, Intel Xeon).", "r²SCAN+rVV10 single point, with a search for lower electronic states, in the DFT code (192 atoms): 673 s on 16 vCPUs (AMD EPYC).", "r²SCAN+rVV10 single point, with a search for lower electronic states, in the DFT code, 7 runs (192 atoms): 34 to 93 s each on one H100.", "rev-vdW-DF2 single point, with a search for lower electronic states, in the DFT code, 3 runs (192 atoms): 28 to 51 s each on one H100.", "rev-vdW-DF2 single point, with a search for lower electronic states, in the DFT code, 2 runs (192 atoms): 21 to 27 s each on one H200.", "RPBE+D4 single point, with a search for lower electronic states, in the DFT code, 3 runs (192 atoms): 25 to 27 s each on one H100.", "RPBE+D4 single point, with a search for lower electronic states, in the DFT code, 2 runs (192 atoms): 22 to 26 s each on one H200.", "r²SCAN+rVV10 single point, with a search for lower electronic states, in the DFT code (192 atoms): 79 s on one H200."]}